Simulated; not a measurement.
{"formula": "Ca2YAu2", "space_group": "P4/mbm", "property": "Mössbauer parameters", "of": {"nucleus": "197Au"}, "method": {"name": "r²SCAN", "program": "dft", "known_error": "Those of linear gold(I) were 11 to 38% too small, and those of square-planar gold(III) up to 1.9 mm/s off, most of all where the measured one is near zero."}, "notes": ["Spin–orbit coupling is left out, which can move the gradients at and beside Au. In our tests it moved some heavy elements' by next to nothing, and Bi's in Bi₂Se₃ by over half.", "The line was fitted to shifts from −1.47 to +2.45 mm/s, so one outside that range may be further off."], "values": {"sites": {"Au": {"isomer_shift_mm_per_s": null, "quadrupole_splitting_mm_per_s": -0.97, "Vzz_1e21_V_per_m2": -8.48, "asymmetry": 0.69, "Vzz_axis": "at right angles to c (towards a neighbouring Au)"}}}, "structure": {"cell": {"a": 7.76, "c": 4.39}, "sites": [["Ca", "4g", 0.1639, 0.6639, 0], ["Y", "2b", 0, 0, 0.5], ["Au", "4h", 0.3654, 0.8654, 0.5]], "relaxed_in": "r²SCAN", "starting_structure": "a calculated one from the Alexandria database"}, "ground_state": {"method": "r²SCAN", "program": "dft", "energy_above_hull_meV_per_atom": 50, "magnetic_order": "none"}, "notes_on_the_results": {"notes": ["The parameters are for atoms at rest. Velocities are for the γ ray of 77.3 keV. The splitting has the sign of eQVzz, for the ground level's tabulated quadrupole moment Q of +547 mb (Stone, IAEA, INDC(NDS)-0833, 2021).", "At Au the isomer shift comes out as +6.95 mm/s.", "By Löwdin's projections in the DFT code, Au's d orbitals hold 9.66 electrons, and dxy + dx²−y² − (dxz + dyz)/2 − dz² is −0.02, with z along the axis of Vzz. These counts move charge from anions to cations, so they compare only between sites with like neighbours, and to about 0.03 electron. A positive imbalance makes Vzz more positive, but uneven p orbitals, which aren't counted, often outweigh it.", "The isomer shift is against a source in Pt, from the density at the nucleus by a straight line that is fitted to the measured shifts of 12 sites. It misses those by nearly a fifth of their range, so the shift isn't given as a value."]}, "run_times": {"this_property": ["r²SCAN single point with electric field gradients (10 atoms, 1,536 k-points): 3.0 min on 4 vCPUs (Intel Xeon).", "r²SCAN single point with electric field gradients on a coarser k-mesh as a check (10 atoms, 640 k-points): 1.9 min on 4 vCPUs (Intel Xeon).", "r²SCAN single point (10 atoms, 350 k-points): 32 s on 4 vCPUs (AMD EPYC).", "Together these used 22 vCPU-minutes."]}}